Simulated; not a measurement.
{"material": "amorphous SiO₂/largely crystalline HfO₂ with an oxide layer of 75% Ag and 25% C", "family": "dipole layers between amorphous silica and largely crystalline hafnia", "design": {"dopant": "C", "codopant": "Ag", "share": 75}, "added_cations_1e14_per_cm2": {"Ag": 5.44, "C": 1.81}, "method": "Learned potentials made this structure. NEP89 quenched the two films, and PET-MAD relaxed them, and then, with every mass set to 25 u, melted the middle of the stack at 5000 K, held it at 3200 K for 4.5 ps, cooled it to 1400 K in 9 ps and then to 100 K, and relaxed it. r²SCAN at 500 eV (PAW, Γ point, dipole correction) then relaxed it for up to 12 steps, towards 0.12 eV/Å. Atoms tagged 0 stayed where the potentials put them, and those tagged 2 moved as one body. The undoped stacks' and crystalline oxides' values were calculated beforehand in the DFT code, with the same PAW files. A threshold shift is the vacuum step of a blank, which is the same stack with a layer of HfO₂, less this stack's. In trials with C alone, no chain of bonds joined the silica to the hafnia in 12 of 16 cells. The shift of such a cell is that of two separate faces with the oxide between them, and not of a bonded gate stack. About half of the carbon was free CO₂.", "check_against_measurements": "This method missed its check: for six elements, differences between mean shifts were 0.32 V off, where 0.25 was allowed and predicting no change gives 0.44. That supports a large change's direction, and not its size. The other quantities are unchecked. No measured shift was compared for Ag. No measured shift was compared for C.", "limits": "There is no silicon channel, gate metal or fixed charge, and the layer was put at the interface by hand. The potentials have no explicit long-range electrostatics. PET-MAD's energies favour large dipoles more than r²SCAN's do, so it probably exaggerates differences between layers. The slab's free faces can set its gap. The melt's height is fixed by an assumed volume for each oxide, which the added thickness mostly repeats.", "note": "This is one small glass. Its step scatters from glass to glass by 0.6 to 1.2 V, depending on the layer, so only the mean of many is a prediction. A state's shares are as the DFT code divides it among the atoms, and another division would give other shares.", "zero_of_the_shifts": "The blank only adds HfO₂ to HfO₂, which should shift nothing, yet its vacuum step lies 0.26 ± 0.05 V from that of the stack with no layer, for an unknown cause. So the zero of these shifts is unsure by about that much, and those from the blank were mostly more negative than the measured ones.", "threshold_shift_of_all_cells_V": {"mean": -0.906, "standard_error": 0.093, "cells": 125, "mean_from_the_stack_with_no_layer": -0.631}, "r2SCAN": {"vacuum_step_hafnia_less_silica_eV": -0.896, "slab_gap_eV": 2.437, "highest_filled_state_shares": {"Si": 0.01, "O": 0.37, "Hf": 0.01, "Ag": 0.6, "C": 0.0}, "lowest_empty_state_shares": {"Si": 0.05, "O": 0.43, "Hf": 0.03, "Ag": 0.48, "C": 0.0}, "threshold_shift_V": -0.798, "largest_force_left_eV_per_angstrom": 0.073, "dopants": {"Ag": {"effective_coordination_number": 2.45, "oxygen_bond_angstrom": 2.231, "share_of_its_oxygens_on_Si": 0.7, "share_of_its_oxygens_on_Hf": 0.4}, "C": {"effective_coordination_number": 2.49, "oxygen_bond_angstrom": 1.222, "share_of_its_oxygens_on_Si": 0.0, "share_of_its_oxygens_on_Hf": 0.6}}, "Si_O_Si_bridges": 44, "oxygens_on_one_Si": 8, "O_O_bonds": 0}, "structure_from_the_learned_potentials": {"cell_angstrom": [10.5, 10.5, 29.0], "elements": "Si O O O O O Si O O O O O Si Si O Si O O O Si O O O Si O Si Si Si O O Si Si O Si Si Si O O O Si Si O Si O O Si O O O O O Si O Si O O O O Si O Si O Si O O O O O O O O O O O O O O O Hf Hf O O O O O Hf Hf Hf Hf O O O O O O O Hf O Hf Hf O Hf O Hf Hf O O O O O Hf O O O O O O Hf O O O Hf O O Hf Hf O Hf O O Hf O Hf Hf O Hf O O O O O O Hf Hf O O O Ag O O C O Ag Ag Ag O C Ag Ag", "tags": "110111110011111110000100100001110110001000001000001010101010001011100111111222121221212111212211212222212221112112122112121111122212212211122211111111111111111", "positions_angstrom": [[9.873, 1.256, 11.709], [1.228, 6.039, 12.659], [5.498, 1.942, 7.801], [4.012, 5.88, 12.508], [8.502, 1.884, 12.33], [3.569, 7.715, 10.037], [2.525, 6.634, 9.467], [7.214, 3.734, 11.082], [8.62, 5.064, 6.702], [3.021, 6.167, 8.008], [3.321, 1.232, 12.262], [5.937, 1.492, 11.605], [4.834, 8.604, 10.466], [7.026, 2.566, 12.228], [5.694, 7.125, 14.236], [3.127, 0.761, 15.695], [6.704, 6.111, 11.878], [2.45, 4.68, 5.799], [6.457, 4.384, 8.03], [3.416, 8.642, 6.262], [3.221, 0.674, 7.441], [8.008, 5.761, 9.418], [1.993, 8.897, 7.058], [6.089, 3.212, 6.979], [9.923, 5.128, 14.329], [8.752, 9.887, 7.324], [2.376, 6.126, 6.493], [6.188, 8.374, 7.813], [5.011, 3.895, 5.976], [3.878, 1.973, 9.911], [2.544, 5.23, 12.144], [4.446, 1.107, 11.151], [9.232, 0.253, 6.024], [7.8, 5.241, 10.981], [10.09, 6.011, 12.986], [0.744, 7.982, 7.585], [3.233, 3.182, 7.794], [9.786, 8.64, 7.496], [1.108, 7.475, 9.142], [7.53, 5.58, 7.817], [8.826, 3.444, 6.603], [0.48, 1.343, 7.642], [0.002, 1.269, 6.082], [3.533, 9.895, 5.232], [2.405, 5.409, 10.5], [3.462, 3.5, 6.195], [7.404, 2.807, 6.131], [4.726, 8.61, 7.196], [8.807, 0.345, 8.643], [3.287, 2.171, 5.288], [0.766, 5.085, 19.434], [3.953, 1.818, 8.343], [9.692, 10.178, 11.674], [2.821, 0.724, 5.835], [2.485, 3.693, 12.673], [9.991, 2.781, 5.675], [3.785, 1.971, 16.553], [9.069, 2.975, 8.145], [5.41, 6.717, 12.698], [6.768, 6.92, 7.395], [9.789, 1.638, 8.702], [0.836, 6.633, 6.655], [2.176, 2.108, 12.998], [7.237, 9.408, 7.15], [4.416, 10.131, 10.511], [10.211, 1.878, 10.218], [0.66, 1.767, 12.574], [3.229, 7.18, 5.581], [1.272, 0.677, 5.321], [9.258, 5.356, 11.708], [3.246, 7.043, 15.168], [6.084, 8.456, 9.429], [9.588, 7.538, 13.145], [8.889, 4.0, 17.903], [8.928, 1.867, 20.164], [10.054, 5.387, 23.719], [1.997, 5.393, 23.758], [7.565, 3.645, 21.95], [2.581, 1.673, 18.3], [0.849, 0.137, 23.339], [1.996, 0.237, 16.783], [10.091, 3.636, 21.761], [1.998, 8.886, 23.758], [5.946, 4.108, 17.772], [4.798, 5.399, 23.7], [10.027, 0.281, 19.508], [3.429, 8.891, 22.223], [9.887, 3.537, 19.5], [2.373, 5.545, 18.464], [3.763, 8.796, 20.084], [4.8, 1.898, 23.701], [1.491, 7.455, 18.955], [10.091, 7.139, 21.762], [4.84, 7.143, 21.741], [1.444, 10.305, 19.272], [6.109, 1.974, 19.53], [8.682, 5.394, 22.246], [1.875, 5.913, 16.488], [8.681, 1.894, 22.246], [0.849, 7.139, 23.34], [7.567, 7.146, 21.95], [6.09, 0.147, 23.333], [4.798, 8.896, 23.697], [2.535, 9.077, 18.16], [0.85, 3.638, 23.34], [2.311, 0.139, 21.94], [4.839, 3.642, 21.745], [4.02, 0.024, 18.218], [8.834, 5.425, 20.117], [3.681, 5.714, 19.96], [6.091, 3.646, 23.333], [0.654, 2.163, 18.788], [6.393, 9.124, 19.433], [7.238, 5.396, 23.763], [3.604, 1.825, 20.096], [2.313, 3.642, 21.943], [10.054, 8.895, 23.718], [7.798, 8.739, 18.003], [8.987, 10.31, 17.922], [2.0, 1.888, 23.758], [6.502, 7.003, 18.057], [6.091, 7.146, 23.33], [6.149, 5.324, 19.996], [4.07, 7.625, 17.691], [5.118, 7.26, 19.579], [7.424, 5.28, 18.438], [10.192, 9.948, 14.842], [3.43, 1.891, 22.226], [7.241, 1.898, 23.768], [7.563, 0.148, 21.951], [4.992, 3.625, 19.513], [7.238, 8.898, 23.764], [3.429, 5.394, 22.226], [5.213, 0.263, 19.745], [2.31, 7.142, 21.938], [8.681, 8.897, 22.244], [9.204, 8.815, 20.039], [3.163, 3.695, 18.397], [1.522, 9.277, 13.584], [4.838, 0.144, 21.744], [10.058, 1.888, 23.714], [10.089, 0.135, 21.759], [10.187, 7.001, 19.678], [4.939, 8.229, 15.79], [5.312, 8.189, 11.944], [6.485, 3.051, 13.66], [1.723, 8.137, 16.361], [9.66, 6.132, 16.157], [2.35, 1.558, 14.502], [4.073, 9.95, 15.343], [0.602, 9.606, 14.211], [6.798, 8.894, 16.248], [8.102, 4.075, 14.61], [5.687, 3.129, 15.782], [8.2, 8.151, 14.687], [9.065, 7.07, 17.98], [2.275, 7.05, 15.979], [0.37, 8.417, 11.153], [7.918, 8.842, 11.869]]}, "structure_after_r2SCAN": {"cell_angstrom": [10.5, 10.5, 29.0], "elements": "Si O O O O O Si O O O O O Si Si O Si O O O Si O O O Si O Si Si Si O O Si Si O Si Si Si O O O Si Si O Si O O Si O O O O O Si O Si O O O O Si O Si O Si O O O O O O O O O O O O O O O Hf Hf O O O O O Hf Hf Hf Hf O O O O O O O Hf O Hf Hf O Hf O Hf Hf O O O O O Hf O O O O O O Hf O O O Hf O O Hf Hf O Hf O O Hf O Hf Hf O Hf O O O O O O Hf Hf O O O Ag O O C O Ag Ag Ag O C Ag Ag", "tags": "110111110011111110000100100001110110001000001000001010101010001011100111111222121221212111212211212222212221112112122112121111122212212211122211111111111111111", "positions_angstrom": [[9.95, 1.308, 11.696], [1.335, 6.073, 12.645], [5.498, 1.942, 7.801], [4.118, 5.878, 12.481], [8.626, 1.991, 12.352], [3.59, 7.74, 10.036], [2.552, 6.651, 9.468], [7.363, 3.743, 10.951], [8.62, 5.064, 6.702], [3.021, 6.167, 8.008], [3.554, 1.319, 12.292], [6.122, 1.487, 11.454], [4.872, 8.594, 10.482], [7.135, 2.616, 12.121], [5.848, 7.073, 14.228], [3.263, 0.822, 15.614], [6.798, 6.074, 11.855], [2.45, 4.68, 5.799], [6.457, 4.384, 8.03], [3.416, 8.642, 6.262], [3.221, 0.674, 7.441], [8.058, 5.806, 9.376], [1.993, 8.897, 7.058], [6.089, 3.212, 6.979], [9.967, 5.185, 14.223], [8.752, 9.887, 7.324], [2.376, 6.126, 6.493], [6.188, 8.374, 7.813], [5.011, 3.895, 5.976], [3.916, 1.954, 9.908], [2.636, 5.257, 12.128], [4.592, 1.123, 11.118], [9.232, 0.253, 6.024], [7.908, 5.265, 10.93], [10.192, 6.07, 12.895], [0.744, 7.982, 7.585], [3.233, 3.182, 7.794], [9.786, 8.64, 7.496], [1.124, 7.478, 9.14], [7.53, 5.58, 7.817], [8.826, 3.444, 6.603], [0.48, 1.343, 7.642], [0.002, 1.269, 6.082], [3.533, 9.895, 5.232], [2.472, 5.417, 10.486], [3.462, 3.5, 6.195], [7.404, 2.807, 6.131], [4.726, 8.61, 7.196], [8.807, 0.345, 8.643], [3.287, 2.171, 5.288], [0.764, 5.372, 19.135], [3.953, 1.818, 8.343], [9.672, 10.24, 11.66], [2.821, 0.724, 5.835], [2.57, 3.718, 12.636], [9.991, 2.781, 5.675], [3.867, 2.12, 16.395], [9.069, 2.975, 8.145], [5.528, 6.687, 12.691], [6.768, 6.92, 7.395], [9.789, 1.638, 8.702], [0.836, 6.633, 6.655], [2.31, 2.129, 12.934], [7.237, 9.408, 7.15], [4.492, 10.127, 10.545], [10.244, 1.9, 10.195], [0.819, 1.74, 12.461], [3.229, 7.18, 5.581], [1.272, 0.677, 5.321], [9.381, 5.402, 11.607], [3.392, 7.221, 15.047], [6.1, 8.448, 9.424], [9.703, 7.604, 12.995], [8.848, 4.284, 17.652], [8.96, 2.152, 19.923], [10.099, 5.67, 23.476], [2.042, 5.676, 23.515], [7.61, 3.928, 21.707], [2.6, 1.937, 18.093], [0.894, 0.42, 23.096], [2.036, 0.425, 16.65], [10.136, 3.92, 21.519], [2.043, 9.169, 23.516], [5.937, 4.42, 17.524], [4.843, 5.682, 23.457], [10.064, 0.571, 19.274], [3.474, 9.174, 21.981], [9.891, 3.829, 19.234], [2.422, 5.854, 18.23], [3.778, 9.039, 19.871], [4.845, 2.181, 23.459], [1.444, 7.745, 18.739], [10.136, 7.422, 21.519], [4.885, 7.426, 21.499], [1.472, 10.582, 19.083], [6.136, 2.278, 19.264], [8.727, 5.678, 22.003], [1.875, 6.146, 16.246], [8.726, 2.178, 22.003], [0.894, 7.422, 23.098], [7.612, 7.43, 21.708], [6.135, 0.43, 23.091], [4.844, 9.179, 23.455], [2.54, 9.322, 17.965], [0.895, 3.921, 23.098], [2.356, 0.422, 21.698], [4.884, 3.925, 21.503], [4.041, 0.258, 18.069], [8.834, 5.693, 19.862], [3.701, 5.928, 19.782], [6.136, 3.929, 23.09], [0.656, 2.438, 18.527], [6.397, 9.352, 19.128], [7.284, 5.679, 23.52], [3.661, 2.123, 19.857], [2.358, 3.925, 21.701], [10.099, 9.178, 23.475], [7.849, 9.061, 17.714], [9.032, 10.602, 17.665], [2.045, 2.171, 23.515], [6.349, 7.303, 17.51], [6.136, 7.429, 23.088], [6.193, 5.704, 19.686], [3.914, 7.661, 17.621], [5.111, 7.534, 19.351], [7.421, 5.619, 18.104], [10.456, 10.079, 14.604], [3.475, 2.174, 21.984], [7.286, 2.181, 23.525], [7.608, 0.431, 21.709], [4.998, 3.929, 19.261], [7.283, 9.181, 23.521], [3.474, 5.677, 21.983], [5.279, 0.56, 19.518], [2.355, 7.425, 21.696], [8.726, 9.18, 22.002], [9.215, 9.105, 19.792], [3.179, 3.979, 18.149], [1.685, 9.317, 13.251], [4.883, 0.428, 21.502], [10.103, 2.171, 23.472], [10.134, 0.418, 21.516], [10.169, 7.268, 19.447], [5.163, 8.198, 15.8], [5.419, 8.165, 11.936], [6.492, 3.151, 13.478], [1.79, 8.365, 16.096], [9.746, 6.297, 16.0], [2.438, 1.548, 14.416], [4.195, 9.973, 15.418], [0.816, 9.689, 13.93], [6.964, 9.209, 15.917], [8.101, 4.22, 14.433], [5.709, 3.344, 15.586], [8.374, 8.369, 14.484], [8.982, 7.332, 17.76], [2.345, 7.271, 15.761], [0.209, 8.474, 10.968], [7.798, 9.114, 11.825]]}, "run_times": ["melt and quench of 2 cells with the learned potential PET-MAD, 64 runs (159 atoms): 2,135 to 7,452 s each on 4 vCPUs (AMD EPYC, Intel Xeon).", "r²SCAN relaxation, 126 runs (159 atoms): 114 to 886 s each on 16 vCPUs (AMD EPYC, Intel Xeon).", "HSE06 single point, 4 runs (159 atoms): 567 to 666 s each on 16 vCPUs (AMD EPYC, Intel Xeon)."]}